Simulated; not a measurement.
{"property": "formation energy of a vacancy, by several methods", "host": "MgO", "host_structure": "rock-salt", "defect": "neutral vacancy of O", "charge": 0, "unpaired_electrons": 0, "definition": "The energy to take one atom of O out of the crystal and into half a free O₂ molecule in its triplet, which each method calculates in a box of 11 Å at Γ, with no empirical correction. The vacancy was relaxed from one slightly shaken start, and no other form or spin was sought. The neutral state needn't be the stable one.", "in_every_method": "The structures are r²SCAN's, in fixed supercells on the host's r²SCAN lattice, and the other methods' values are at those. A method shares the doubts of those that it builds on. There is no zero-point, thermal or spin–orbit term, and the two functionals have no added dispersion term. The values are for supercells with no spin polarisation, and a state with opposite moments on two parts of the defect can be lower.", "check_against_measurements": "The measured energies are few and unsure, and were converted to these references. Those of O vacancies are in MgO, SrO, BaO, Cu₂O and ThO₂, where ThO₂'s is of an ionised vacancy, and the methods agree far better with each other than with MgO's, BaO's and ThO₂'s. Those of F centres are in CsCl, CsBr and CsI.", "methods": [{"method": "r²SCAN", "program": "dft", "how": "Plane-wave PAW DFT at 520 eV, in 216 sites. The structures were relaxed with Γ alone, and the value is from single points with one mean-value k-point.", "known_error": "It missed 5 measured O vacancies by 0.98 eV on average (at worst 1.89 too low), and 3 F centres by 0.27.", "formation_energy_eV": 7.4}, {"method": "HSE06", "program": "dft", "how": "r²SCAN's value, plus the change from r²SCAN to HSE06 in self-consistent single points, in 64 sites at 520 eV with one mean-value k-point.", "known_error": "It missed 5 measured O vacancies by 1.25 eV on average (at worst 2.31 too low), and 3 F centres by 0.53.", "formation_energy_eV": 6.98}, {"method": "RPA+ on r²SCAN's orbitals", "program": "dft", "how": "r²SCAN's value, plus the change from r²SCAN to exact exchange with random-phase correlation and a local short-range correction, evaluated once on r²SCAN's orbitals. That is for the whole cell of 64 sites at 500 eV, without the cores' correlation, at the one k-point (½, ½, 0).", "known_error": "It missed 5 measured O vacancies by 0.90 eV on average (at worst 1.82 too low), and 3 F centres by 0.13.", "formation_energy_eV": 7.47, "each_run_with_its_scf": ["12.8 minutes on 32 vCPUs, with 16 GiB", "17.4 minutes on 32 vCPUs, with 18 GiB", "0.5 minutes on 32 vCPUs, with 3 GiB"]}, {"method": "RPA+ on HSE06's orbitals", "program": "dft", "how": "HSE06's value, plus the change from HSE06 to exact exchange with random-phase correlation and a local short-range correction, evaluated once on HSE06's orbitals. That is for the whole cell of 64 sites at 500 eV, without the cores' correlation, at the one k-point (½, ½, 0).", "known_error": "It missed 5 measured O vacancies by 0.86 eV on average (at worst 1.76 too low), and 3 F centres by 0.12.", "formation_energy_eV": 7.53, "each_run_with_its_scf": ["28.2 minutes on 32 vCPUs, with 17 GiB", "36.9 minutes on 32 vCPUs, with 18 GiB", "1.1 minutes on 32 vCPUs, with 3 GiB"]}, {"method": "CCSD(T) embedded in RPA+", "program": "dft", "how": "The value in RPA+ on HSE06's orbitals, plus the change when coupled cluster with singles, doubles and perturbative triples replaces it for 56 electrons on and around 1 O and 6 Mg in the perfect crystal, and for the same region with its defect, in the same cell and at the same k-point. It keeps about 8 to 11 virtual natural orbitals for each occupied one, with an MP2 correction for more. The rest of the crystal stays in RPA+. The molecule is wholly in CCSD(T).", "known_error": "It missed 5 measured O vacancies by 0.84 eV on average (at worst 1.71 too low), and 3 F centres by 0.05. More virtual orbitals raised MgO's by 0.03 eV, but a Schottky pair's in NaCl by 0.27. No larger region was tried, and it could move a value by tenths of an eV.", "formation_energy_eV": 7.58, "each_run_with_its_scf_and_rpa": ["100.3 minutes on 32 vCPUs, with 37 GiB", "73.0 minutes on 32 vCPUs, with 21 GiB", "1.1 minutes on 32 vCPUs, with 3 GiB", "3.3 minutes on 32 vCPUs, with 8 GiB"]}], "warnings_in_those_runs": {"correlation_precision": "With these settings, the correlated method runs partly below double precision."}, "structures": {"about": "r²SCAN's places in the smaller cell, in Å, of the atoms near the change, in the perfect crystal and then with each defect. A star marks CCSD(T)'s region.", "unit_cell_ang": [[4.205, 0.0, 0.0], [0.0, 4.205, 0.0], [0.0, 0.0, 4.205]], "supercell_ang": [[8.409, 0.0, 0.0], [0.0, 8.409, 0.0], [0.0, 0.0, 8.409]], "atoms": ["O* 0.00 0.00 0.00 → absent", "Mg* -2.10 0.00 0.00 → -2.12 0.00 0.00", "Mg* 0.00 0.00 2.10 → 0.00 0.00 2.11", "Mg* 0.00 2.10 0.00 → 0.00 2.12 0.00", "Mg* 0.00 0.00 -2.10 → 0.00 0.00 -2.12", "Mg* 0.00 -2.10 0.00 → 0.00 -2.11 0.00", "Mg* 2.10 0.00 0.00 → 2.12 0.00 0.00", "O 0.00 2.10 2.10 → 0.00 2.11 2.11", "O -2.10 0.00 2.10 → -2.11 0.00 2.11", "O -2.10 2.10 0.00 → -2.11 2.11 0.00", "O 0.00 2.10 -2.10 → 0.00 2.11 -2.11", "O -2.10 0.00 -2.10 → -2.11 0.00 -2.11", "O 0.00 -2.10 2.10 → 0.00 -2.11 2.11", "O -2.10 -2.10 0.00 → -2.11 -2.11 0.00", "O 0.00 -2.10 -2.10 → 0.00 -2.11 -2.11", "O 2.10 0.00 2.10 → 2.11 0.00 2.11", "O 2.10 2.10 0.00 → 2.11 2.11 0.00", "O 2.10 0.00 -2.10 → 2.11 0.00 -2.11", "O 2.10 -2.10 0.00 → 2.11 -2.11 0.00"]}, "run_times": ["r²SCAN relaxation of the crystal, in the DFT code (8 atoms): 16 s on 16 vCPUs (AMD EPYC).", "r²SCAN relaxation, in the DFT code, 3 runs (2 to 215 atoms): 8 to 21 s each on 16 vCPUs (AMD EPYC).", "r²SCAN single point, in the DFT code, 5 runs (2 to 216 atoms): 6 to 31 s each on 16 vCPUs (AMD EPYC).", "HSE06 single point, in the DFT code, 3 runs (2 to 64 atoms): 15 to 22 s each on 16 vCPUs (AMD EPYC).", "RPA+ single point, in the DFT code, 6 runs (2 to 64 atoms): 34 to 2,214 s each on 32 vCPUs (Intel Xeon).", "CCSD(T) within RPA+ single point, in the DFT code, 3 runs (2 to 64 atoms): 201 to 6,019 s each on 32 vCPUs (Intel Xeon)."]}